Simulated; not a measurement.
{"formula": "Cu0.746Ag0.254", "space_group": "Fm-3m", "property": "random alloy", "of": {"alloy": "Cu1-xAgx", "x": 0.254}, "method": {"name": "r²SCAN on a special quasirandom cell of 63 atoms, at 0 K and without the entropy of mixing", "program": "The DFT code, and icet 4.0 for the arrangement", "known_error": "In our tests on six alloys of two metals, the mixing energy missed the measured or fitted one by 17 meV per atom on average, and by 48 in Cu–Au."}, "notes": ["Neither end member was found to have moments, and the cell was calculated without spin.", "The distances are means over each shared site's 12 nearest atoms.", "The formation energy is relative to fcc Cu and fcc Ag.", "Our list of phases has no other structure of this formula, so none was compared."], "values": {"mixing_energy_meV_per_atom": 91.6, "interaction_parameter_eV_per_shared_site": 0.484, "formation_energy_eV_per_atom": 0.092, "density_g_per_cm3": 9.56, "volume_Å3_per_atom": 12.99, "volume_above_vegards_law_percent": 1.7, "mean_nearest_neighbour_distances_Å": {"Cu–Cu": 2.6, "Cu–Ag": 2.68, "Ag–Ag": 2.75}}, "structure": {"cell": {"a": 3.732}, "sites": [[{"Cu": 0.746, "Ag": 0.254}, "4a", 0, 0, 0]], "relaxed_in": "r²SCAN", "starting_structure": "one between the relaxed Cu and Ag, both begun in the structure of Cu, which is a measured one from the Crystallography Open Database"}, "ground_state": {"method": "r²SCAN", "program": "dft", "energy_above_hull_meV_per_atom": 92}, "notes_on_the_results": {"notes": ["The mixing energy takes the end members on their usual meshes, and would be 91.8 meV per atom with them on the cell's own k-points. In our tests on small cells of metals, the k-points left errors of up to 4 meV per atom in the mixing energy.", "The structure is the supercell's average, in Cu's symmetry, and the atoms lie up to 0.24 Å from its sites. A learned potential took the relaxation's first steps, and DFT finished it."]}, "run_times": {"this_property": ["r²SCAN single point, 8 runs (1 atom): from 1 s (9×9×9 k-mesh, spin-polarised) to 35 s (9,072 k-points) on 4 vCPUs, summing to 76 s.", "r²SCAN single point (63 atoms, 144 k-points): 81 min on 16 vCPUs (AMD EPYC).", "r²SCAN relaxation, 4 runs (1 atom): from 4 s (20×20×20 k-mesh, 4 steps) to 13 s (23×23×23 k-mesh, 4 steps) on 4 vCPUs, summing to 29 s.", "r²SCAN relaxation (63 atoms, 4×4×4 k-mesh, 4 steps): 34 min on 16 vCPUs (AMD EPYC).", "r²SCAN single point with band energies, 2 runs (1 atom): 2 s (16×16×16 k-mesh, bands at 515 k-points) and 3 s (14×14×14 k-mesh, bands at 376 k-points) on 4 vCPUs.", "The learned potential PET-MAD, first guess at the structure, which DFT may not use (1 atom): 13 s on 4 vCPUs (AMD EPYC).", "The learned potential PET-MAD, relaxations of the shaken end members, with the choice of their supercell (63 atoms): 47 s on 4 vCPUs (AMD EPYC).", "icet and the learned potential PET-MAD, search for a special quasirandom structure, and its relaxation to start DFT from (63 atoms): 64 s on 4 vCPUs (AMD EPYC).", "Together these used 31 vCPU-hours.", "Its runs, timed or not, include those on its pure end members."]}}